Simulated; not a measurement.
{"formula": "Y3IrO7", "space_group": "P2_1/m", "property": "phonon spectrum", "method": {"name": "harmonic phonons by finite displacements in r²SCAN", "program": "Our DFT code for the forces and phonopy 4.13 for the interpolation, with our own scripts for the force constants and sums", "known_error": "In our tests of r²SCAN, 11 of 136 crystals with a measured structure had an imaginary mode, and in 7 crystals whose lowest mode was at 20i to 73i cm⁻¹, VASP's lay within 9 cm⁻¹ of it."}, "notes": ["The force constants are from frozen waves at 8 distinct wavevectors, on a superlattice that is at least 12 Å across.", "The LO–TO splitting is from Born charges and ε∞ found by perturbation theory in our DFT code with PBEsol+U, on the crystal as relaxed in PBEsol+U, with a U of 2.5 eV on Ir, so the longitudinal modes and the highest frequency are less sure than the rest.", "The zone's boundary is listed only where a wave doubles the cell.", "The dispersion's lines are in the reciprocal axes of the conventional cell, and run from Γ up to the wave that doubles the primitive cell. A point with * is interpolated, which is least sure for the lowest branches, and can make a real mode imaginary. At ζ = 0 the longitudinal modes have their shift for that direction.", "A negative frequency is an imaginary one.", "Wavevectors q are in the reciprocal axes of the conventional cell.", "The values leave out spin–orbit coupling.", "The remaining notes are on the crystal's structure and ground state.", "The magnetic orders were compared without spin–orbit coupling, which is strong on Ir, and can change which is lowest.", "r²SCAN can choose the wrong magnetic order, or give one to a crystal that really has none."], "caution": "Some of these results are doubtful; see the notes after them.", "values": {"has_imaginary_modes": true, "most_imaginary_frequency_cm-1": -89, "most_imaginary_at": "q = (1/2, 0, 0)", "highest_frequency_cm-1": 774, "optical_frequencies_at_gamma_cm-1": [-65, -47, 100, 112, 118, 125, 127, 135, 137, 138, 146, 163, 164, 168, 170, 178, 209, 213, 217, 224, 226, 233, 235, 243, 246, 285, 306, 308, 309, 317, 326, 331, 333, 350, 353, 362, 373, 375, 379, 382, 388, 403, 405, 425, 436, 447, 463, 477, 484, 497, 515, 521, 546, 550, 587, 593, 597, 637, 649, 682, 700, 750, 774], "frequencies_at_zone_boundary_cm-1": {"q = (1/2, 0, 0)": [-89, -10, 73, 84, 86, 92, 98, 113, 121, 124, 125, 138, 149, 154, 157, 161, 170, 174, 188, 201, 210, 218, 228, 233, 233, 257, 264, 275, 277, 285, 302, 308, 311, 318, 336, 339, 344, 364, 365, 371, 378, 388, 389, 393, 400, 417, 419, 421, 455, 469, 476, 486, 515, 519, 529, 541, 569, 579, 596, 646, 656, 668, 705, 725, 763, 770], "q = (0, 0, 1/2)": [-75, -59, 74, 78, 78, 82, 88, 112, 113, 135, 135, 144, 144, 156, 160, 161, 168, 177, 191, 194, 201, 208, 224, 227, 238, 258, 261, 272, 276, 292, 303, 305, 314, 330, 333, 338, 345, 359, 363, 379, 380, 387, 394, 398, 400, 401, 419, 442, 460, 466, 469, 493, 514, 524, 551, 562, 571, 585, 601, 637, 639, 675, 677, 700, 748, 774], "q = (1/2, 0, 1/2)": [-67, -47, 36, 98, 106, 109, 113, 120, 124, 125, 129, 130, 136, 142, 142, 158, 161, 175, 178, 181, 204, 220, 232, 233, 238, 239, 268, 273, 281, 284, 297, 304, 305, 318, 321, 336, 360, 364, 373, 375, 377, 384, 387, 400, 405, 407, 422, 441, 448, 471, 473, 475, 513, 548, 550, 557, 559, 586, 598, 652, 657, 665, 705, 725, 755, 770], "q = (0, 1/2, 1/2)": [-65, -65, 85, 85, 99, 99, 105, 105, 122, 122, 138, 138, 153, 153, 169, 169, 185, 185, 193, 193, 199, 199, 218, 218, 235, 235, 272, 272, 277, 277, 304, 304, 316, 316, 325, 325, 359, 359, 381, 381, 391, 391, 393, 393, 406, 406, 425, 425, 469, 469, 481, 481, 507, 507, 532, 532, 583, 583, 626, 626, 643, 643, 702, 702, 757, 757], "q = (1/2, 1/2, 0)": [-61, -61, 86, 86, 101, 101, 104, 104, 121, 121, 142, 142, 151, 151, 172, 172, 187, 187, 199, 199, 202, 202, 221, 221, 240, 240, 264, 264, 285, 285, 290, 290, 305, 305, 324, 324, 359, 359, 368, 368, 391, 391, 396, 396, 409, 409, 432, 432, 457, 457, 482, 482, 503, 503, 541, 541, 561, 561, 616, 616, 664, 664, 717, 717, 758, 758], "q = (1/2, 1/2, 1/2)": [-56, -56, 87, 87, 108, 108, 110, 110, 128, 128, 131, 131, 142, 142, 159, 159, 163, 163, 195, 195, 212, 212, 214, 214, 252, 252, 256, 256, 281, 281, 297, 297, 312, 312, 324, 324, 359, 359, 379, 379, 388, 388, 399, 399, 405, 405, 435, 435, 458, 458, 471, 471, 517, 517, 544, 544, 568, 568, 631, 631, 661, 661, 713, 713, 758, 758], "q = (0, 1/2, 0)": [-54, -54, 75, 75, 86, 86, 109, 109, 125, 125, 137, 137, 156, 156, 163, 163, 182, 182, 194, 194, 204, 204, 207, 207, 220, 220, 272, 272, 294, 294, 306, 306, 318, 318, 332, 332, 356, 356, 370, 370, 386, 386, 401, 401, 405, 405, 441, 441, 456, 456, 487, 487, 507, 507, 527, 527, 556, 556, 613, 613, 636, 636, 706, 706, 757, 757]}, "dispersion_cm-1": {"(ζ, 0, 0)": {"ζ = 0": [-65, 0, 0, 0, 53, 100, 112, 118, 125, 127, 135, 137, 138, 156, 163, 168, 170, 174, 178, 213, 217, 224, 226, 232, 235, 235, 243, 246, 285, 306, 308, 311, 326, 327, 333, 350, 352, 353, 362, 373, 379, 379, 382, 403, 405, 410, 425, 440, 463, 466, 484, 497, 498, 521, 530, 546, 550, 588, 593, 597, 649, 682, 700, 709, 750, 774], "ζ = 1/4*": [-70, 28, 48, 59, 83, 85, 88, 112, 121, 125, 129, 141, 145, 160, 161, 163, 166, 170, 184, 214, 214, 223, 226, 228, 238, 241, 255, 259, 285, 294, 301, 313, 316, 332, 335, 343, 352, 354, 360, 372, 377, 383, 388, 399, 402, 408, 426, 441, 458, 460, 481, 490, 506, 525, 530, 537, 563, 581, 592, 629, 647, 678, 702, 717, 757, 772], "ζ = 1/2": [-89, -10, 73, 84, 86, 92, 98, 113, 121, 124, 125, 138, 149, 154, 157, 161, 170, 174, 188, 201, 210, 218, 228, 233, 233, 257, 264, 275, 277, 285, 302, 308, 311, 318, 336, 339, 344, 364, 365, 371, 378, 388, 389, 393, 400, 417, 419, 421, 455, 469, 476, 486, 515, 519, 529, 541, 569, 579, 596, 646, 656, 668, 705, 725, 763, 770]}, "(0, ζ, 0)": {"ζ = 0": [-64, -47, 0, 0, 0, 100, 113, 118, 125, 128, 136, 137, 139, 146, 163, 164, 168, 172, 178, 209, 213, 217, 225, 226, 233, 235, 243, 246, 306, 308, 309, 317, 323, 331, 333, 346, 350, 353, 362, 373, 375, 379, 387, 388, 403, 425, 436, 447, 452, 463, 477, 484, 497, 515, 526, 546, 550, 587, 597, 608, 637, 649, 682, 731, 750, 774], "ζ = 1/4*": [-61, -48, 38, 44, 75, 102, 107, 112, 121, 125, 130, 143, 149, 155, 158, 160, 173, 183, 193, 193, 204, 210, 214, 222, 229, 232, 249, 263, 300, 301, 304, 313, 323, 326, 343, 345, 347, 354, 363, 368, 372, 384, 391, 398, 404, 425, 428, 447, 457, 458, 484, 484, 496, 517, 532, 534, 542, 576, 608, 609, 634, 645, 689, 725, 750, 769], "ζ = 1/2": [-54, -54, 75, 75, 86, 86, 109, 109, 125, 125, 137, 137, 156, 156, 163, 163, 182, 182, 194, 194, 204, 204, 207, 207, 220, 220, 272, 272, 294, 294, 306, 306, 318, 318, 332, 332, 356, 356, 370, 370, 386, 386, 401, 401, 405, 405, 441, 441, 456, 456, 487, 487, 507, 507, 527, 527, 556, 556, 613, 613, 636, 636, 706, 706, 757, 757]}, "(0, 0, ζ)": {"ζ = 0": [-65, 0, 0, 0, 62, 100, 112, 118, 125, 127, 135, 137, 138, 155, 163, 168, 170, 178, 180, 213, 213, 222, 224, 226, 235, 236, 243, 246, 285, 306, 308, 313, 326, 327, 333, 348, 350, 353, 362, 373, 379, 379, 382, 388, 403, 405, 425, 437, 463, 473, 484, 497, 499, 521, 539, 546, 564, 593, 597, 631, 645, 649, 682, 700, 750, 774], "ζ = 1/4*": [-63, -27, 45, 49, 79, 83, 86, 109, 124, 130, 133, 141, 146, 160, 161, 166, 167, 173, 187, 210, 211, 217, 224, 225, 238, 242, 246, 256, 286, 300, 307, 313, 321, 329, 335, 340, 345, 362, 365, 366, 378, 379, 386, 393, 403, 408, 417, 454, 459, 460, 478, 484, 516, 528, 547, 554, 559, 592, 597, 634, 641, 664, 679, 700, 749, 774], "ζ = 1/2": [-75, -59, 74, 78, 78, 82, 88, 112, 113, 135, 135, 144, 144, 156, 160, 161, 168, 177, 191, 194, 201, 208, 224, 227, 238, 258, 261, 272, 276, 292, 303, 305, 314, 330, 333, 338, 345, 359, 363, 379, 380, 387, 394, 398, 400, 401, 419, 442, 460, 466, 469, 493, 514, 524, 551, 562, 571, 585, 601, 637, 639, 675, 677, 700, 748, 774]}}, "density_of_states": {"bin_width_cm-1": 40, "percent_of_modes": [0, 2, 7, 9, 8, 8, 5, 8, 6, 10, 6, 5, 4, 4, 3, 3, 3, 2, 2, 1], "percent_imaginary": 2.9}, "mean_frequency_cm-1": null, "zero_point_energy_meV_per_atom": null, "vibrational_entropy_J_per_K_mol_atoms": null, "isochoric_heat_capacity_J_per_K_mol_atoms": null}, "structure": {"cell": {"a": 6.305, "b": 7.321, "c": 6.462, "beta": 109.96}, "sites": [["Y", "2a", 0, 0, 0], ["Y", "2e", 0.0705, 0.25, 0.5172], ["Y", "2e", 0.5177, 0.25, 0.0634], ["Ir", "2d", 0.5, 0, 0.5], ["O", "2e", 0.1476, 0.25, 0.8774], ["O", "2e", 0.4067, 0.25, 0.3967], ["O", "2e", 0.8949, 0.25, 0.1601], ["O", "4f", 0.1892, 0.5393, 0.4572], ["O", "4f", 0.4221, 0.535, 0.1746]], "relaxed_in": "r²SCAN", "starting_structure": "a guess, made by putting other elements into another crystal's structure, and relaxing or resizing it with learned potentials"}, "ground_state": {"method": "r²SCAN", "program": "our DFT code", "energy_above_hull_meV_per_atom": 11, "magnetic_order": "antiferromagnetic"}, "notes_on_the_results": {"notes": ["There are imaginary modes at 8 of the 8 wavevectors that were calculated. The lowest calculated mode is 89i cm⁻¹ at q = (1/2, 0, 0). It has 55% of its kinetic energy on O and 45% on Y. O moves furthest. So the crystal would distort at 0 K, unless zero-point motion prevents it. Heat can make such a structure stable, which harmonic phonons can't show.", "The optical frequencies at Γ are without the shift of the longitudinal modes, which takes none above the highest.", "The sums over the modes don't count as values, since they need every mode to be real. With every imaginary mode, which is 2.9% of all, taken as a real one of the same size, the sums over the zone give a mean frequency of 336 cm⁻¹, a zero-point energy of 62.5 meV per atom, and at 298 K an entropy of 21.0 and a heat capacity of 19.6 J/(K·mol of atoms).", "The forces are those of its calculated antiferromagnetic order at 0 K.", "The remaining notes are on the crystal's structure and ground state.", "The crystal's relaxation began in space group Cmcm with 22 atoms in the primitive cell, and didn't keep that symmetry.", "The crystal lies 11 meV per atom above another structure of this formula, one from Alexandria in space group Cmcm.", "Against the structure on which the magnetic orders were first compared, the lowest one's relaxation strains the crystal by up to 1.5% and shifts atoms by up to 0.13 Å.", "Without a U, the gap in r²SCAN of a compound with moments on an open d shell can be several times too narrow.", "By the formula's charges, its Ir has four 5d electrons, and in an octahedron spin–orbit coupling usually leaves such an ion with no moment (J = 0). So the real crystal may well have no moments on Ir, and no order of them. In our tests K₂OsBr₆ and Ba₂YIrO₆ kept their moments even with the coupling, though both are really non-magnetic (Warzanowski et al., doi:10.1103/PhysRevB.108.125120, 2023; and Hammerath et al., arXiv:1707.06027, 2017)."]}, "run_times": {"this_property": ["Our DFT code, r²SCAN single point, 176 runs (spin-polarised): from 1.8 min (44 atoms, 128 k-points) to 11 min (88 atoms, 64 k-points) on 16 vCPUs, summing to 17 h.", "Our DFT code, PBEsol+U single point, 4 runs (44 atoms, spin-polarised): from 14 s (24 k-points) to 77 s (96 k-points) on 16 vCPUs (AMD EPYC), summing to 2.5 min.", "Our DFT code, PBEsol+U search for the lowest filling of the orbitals (44 atoms, 4 k-points, spin-polarised, light settings): 40 s on 4 vCPUs (AMD EPYC).", "Our DFT code, PBEsol+U relaxation (44 atoms, 36 k-points, spin-polarised, 7 steps): 41 s on 16 vCPUs (AMD EPYC).", "Our DFT code, PBEsol+U single point with band energies, 5 runs (44 atoms, 72 k-points, spin-polarised): from 33 s (bands at 10 k-points) to 95 s (bands at 73 k-points) on 16 vCPUs (AMD EPYC), summing to 5.5 min.", "Our DFT code, PBEsol+U DFPT permittivity and Born charges with their ground state (44 atoms, 72 k-points, 192-point k-mesh for the field's response in a reduced basis, spin-polarised): 22 min on 32 vCPUs (Intel Xeon).", "phonopy, phonon spectrum and thermal properties from given force constants (22 atoms): 17 s on 4 vCPUs (Intel Xeon).", "phonopy, phonon density of states from given force constants (22 atoms): 5 s on 4 vCPUs (Intel Xeon).", "phonopy, phonon dispersion from given force constants (22 atoms): 2 s on 4 vCPUs (Intel Xeon).", "Together these used 280 vCPU-hours."]}}